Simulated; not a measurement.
{"formula": "SrZr4(PO4)6", "space_group": "R-3", "property": "Raman spectrum", "method": {"name": "harmonic modes at Γ, from force constants, Born charges and Raman tensors by perturbation theory in r²SCAN, with Placzek's formula for a powder's areas at 532 nm and 300 K, off resonance", "program": "The DFT code, with our own scripts for the modes, their symmetries and their areas", "known_error": "In our tests on 40 insulators, half of 110 measured Raman lines were met within 1.4%, and nine in ten within 7%; the line of largest area was the one that is measured strongest in 8 of 10 crystals (whose spectra we took from memory), and no efficiency was set against a measured one."}, "notes": ["Strongest means of largest area. Widths aren't calculated, and a narrow line may stand taller.", "Only a few kinds of bond are examined in naming a mode's motion, so it may also stretch others.", "The remaining notes are on the crystal's structure and ground state.", "The gap in r²SCAN is typically 20 to 30% too narrow, by our tests."], "caution": "Some of these results are doubtful; see the notes after them.", "values": {"lines_allowed_by_symmetry": 34, "strongest_line_cm-1": 1036, "strongest_line_percent_of_area": 12, "strongest_line_efficiency_1e-9_per_cm_per_sr": 39, "total_efficiency_1e-9_per_cm_per_sr": 340, "lines": [{"frequency_cm-1": 69, "symmetry": "Eg", "area_percent_of_strongest": 26, "kinetic_energy_and_motion": "O 87%; turns PO₄ groups"}, {"frequency_cm-1": 108, "symmetry": "Ag", "area_percent_of_strongest": 12, "kinetic_energy_and_motion": "O 62%, Zr 36%; turns PO₄ groups"}, {"frequency_cm-1": 120, "symmetry": "Eg", "area_percent_of_strongest": 6, "kinetic_energy_and_motion": "Zr 51%, O 35%"}, {"frequency_cm-1": 127, "symmetry": "Eg", "area_percent_of_strongest": 7, "kinetic_energy_and_motion": "O 77%"}, {"frequency_cm-1": 132, "symmetry": "Ag", "area_percent_of_strongest": 40, "kinetic_energy_and_motion": "O 66%, Zr 17%, P 16%"}, {"frequency_cm-1": 154, "symmetry": "Ag", "area_percent_of_strongest": 19, "kinetic_energy_and_motion": "O 72%"}, {"frequency_cm-1": 161, "symmetry": "Ag", "area_percent_of_strongest": 43, "kinetic_energy_and_motion": "O 59%, Zr 23%, P 18%"}, {"frequency_cm-1": 164, "symmetry": "Eg", "area_percent_of_strongest": 18, "kinetic_energy_and_motion": "O 55%, Zr 31%"}, {"frequency_cm-1": 197, "symmetry": "Eg", "area_percent_of_strongest": 33, "kinetic_energy_and_motion": "O 84%"}, {"frequency_cm-1": 216, "symmetry": "Ag", "area_percent_of_strongest": 4, "kinetic_energy_and_motion": "O 85%"}, {"frequency_cm-1": 231, "symmetry": "Ag", "area_percent_of_strongest": 13, "kinetic_energy_and_motion": "Zr 58%, O 40%"}, {"frequency_cm-1": 267, "symmetry": "Eg", "area_percent_of_strongest": 55, "kinetic_energy_and_motion": "O 82%"}, {"frequency_cm-1": 285, "symmetry": "Ag", "area_percent_of_strongest": 31, "kinetic_energy_and_motion": "O 62%, Zr 33%"}, {"frequency_cm-1": 286, "symmetry": "Eg", "area_percent_of_strongest": 34, "kinetic_energy_and_motion": "Zr 52%, O 43%"}, {"frequency_cm-1": 323, "symmetry": "Eg", "area_percent_of_strongest": 33, "kinetic_energy_and_motion": "O 72%, Zr 21%"}, {"frequency_cm-1": 368, "symmetry": "Ag", "area_percent_of_strongest": 2, "kinetic_energy_and_motion": "O 81%, P 18%; shifts PO₄ groups"}, {"frequency_cm-1": 403, "symmetry": "Eg", "area_percent_of_strongest": 6, "kinetic_energy_and_motion": "O 94%; bends PO₄ groups"}, {"frequency_cm-1": 413, "symmetry": "Ag", "area_percent_of_strongest": 8, "kinetic_energy_and_motion": "O 97%; bends PO₄ groups"}, {"frequency_cm-1": 434, "symmetry": "Eg", "area_percent_of_strongest": 19, "kinetic_energy_and_motion": "O 97%; bends PO₄ groups"}, {"frequency_cm-1": 436, "symmetry": "Ag", "area_percent_of_strongest": 49, "kinetic_energy_and_motion": "O 97%; bends PO₄ groups"}, {"frequency_cm-1": 544, "symmetry": "Eg", "area_percent_of_strongest": 4, "kinetic_energy_and_motion": "O 62%, P 38%; bends PO₄ groups"}, {"frequency_cm-1": 567, "symmetry": "Ag", "area_percent_of_strongest": 1, "kinetic_energy_and_motion": "O 64%, P 36%; bends PO₄ groups"}, {"frequency_cm-1": 585, "symmetry": "Ag", "area_percent_of_strongest": 2, "kinetic_energy_and_motion": "O 61%, P 32%; bends PO₄ groups"}, {"frequency_cm-1": 598, "symmetry": "Eg", "area_percent_of_strongest": "<1", "kinetic_energy_and_motion": "O 64%, P 30%; bends PO₄ groups"}, {"frequency_cm-1": 632, "symmetry": "Eg", "area_percent_of_strongest": 8, "kinetic_energy_and_motion": "O 65%, P 32%; bends PO₄ groups"}, {"frequency_cm-1": 659, "symmetry": "Ag", "area_percent_of_strongest": 4, "kinetic_energy_and_motion": "O 70%, P 24%; bends PO₄ groups"}, {"frequency_cm-1": 991, "symmetry": "Eg", "area_percent_of_strongest": 81, "kinetic_energy_and_motion": "O 65%, P 35%; stretches P–O antisymmetrically"}, {"frequency_cm-1": 1022, "symmetry": "Ag", "area_percent_of_strongest": 14, "kinetic_energy_and_motion": "O 61%, P 39%; stretches P–O antisymmetrically"}, {"frequency_cm-1": 1022, "symmetry": "Eg", "area_percent_of_strongest": 100, "kinetic_energy_and_motion": "O 64%, P 36%; stretches P–O antisymmetrically"}, {"frequency_cm-1": 1036, "symmetry": "Eg", "area_percent_of_strongest": 100, "kinetic_energy_and_motion": "O 67%, P 33%; stretches P–O antisymmetrically"}, {"frequency_cm-1": 1038, "symmetry": "Ag", "area_percent_of_strongest": 10, "kinetic_energy_and_motion": "O 63%, P 36%; stretches P–O antisymmetrically"}, {"frequency_cm-1": 1059, "symmetry": "Eg", "area_percent_of_strongest": 74, "kinetic_energy_and_motion": "O 87%; stretches P–O"}, {"frequency_cm-1": 1078, "symmetry": "Ag", "area_percent_of_strongest": 5, "kinetic_energy_and_motion": "O 94%; stretches P–O"}, {"frequency_cm-1": 1212, "symmetry": "Ag", "area_percent_of_strongest": 4, "kinetic_energy_and_motion": "O 65%, P 35%; stretches P–O antisymmetrically"}], "optical_modes_by_where_symmetry_allows_them": {"Raman": "17Ag + 17Eg", "infrared": "17Au + 17Eu"}, "mean_electronic_permittivity": 2.87}, "structure": {"cell": {"a": 8.738, "c": 23.458}, "sites": [["Sr", "3a", 0, 0, 0], ["Zr", "6c", 0, 0, 0.1496], ["Zr", "6c", 0, 0, 0.3559], ["P", "18f", 0.0083, 0.2907, 0.7476], ["O", "18f", 0.0025, 0.1822, 0.0881], ["O", "18f", 0.0035, 0.8086, 0.1972], ["O", "18f", 0.0568, 0.2201, 0.4029], ["O", "18f", 0.0652, 0.2187, 0.6975]], "relaxed_in": "r²SCAN", "starting_structure": "a calculated one from the Materials Project"}, "ground_state": {"method": "r²SCAN", "program": "dft", "energy_above_hull_meV_per_atom": 0, "magnetic_order": "none"}, "notes_on_the_results": {"notes": ["The line at 1022 cm⁻¹ is 100% as strong as the strongest, so a small error could make them change places.", "For the three strongest lines, the sites with at least 15% of the kinetic energy are: O4 (45%), P (33%) and O3 (19%) in the Eg line at 1036 cm⁻¹; O2 (50%) and P (36%) in the Eg line at 1022 cm⁻¹; O1 (62%) and P (35%) in the Eg line at 991 cm⁻¹. An element's sites are numbered in the structure's order.", "A separate calculation of its harmonic spectrum, by frozen waves, found no imaginary mode at its own wavevectors."]}, "run_times": {"this_property": ["r²SCAN DFPT Γ-point phonons, permittivity and Born charges with their ground state (35 atoms, 25 k-points, further k-points of its own for the field's response): 83 s on 16 vCPUs (AMD EPYC).", "r²SCAN DFPT Raman tensors and χ⁽²⁾ with their ground state (35 atoms, 2×2×2 k-mesh, further k-points of its own for the field's response): 1.8 min on 16 vCPUs (AMD EPYC).", "Together these used 51 vCPU-minutes."]}}